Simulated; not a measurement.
{"formula": "Y3SbTe2", "space_group": "Immm", "property": "surface energy and work function", "of": {"face": "(0 1 1)", "termination": "half a plane of Y, with Te at 0.94 Å, Y at 1.90 Å and Sb at 2.78 Å beneath it as cut"}, "method": {"name": "r²SCAN+rVV10 on a slab", "program": "dft", "known_error": "In our r²SCAN tests, work functions were 0.2 eV too low on average and up to 0.7 (37 faces of 16 crystals), and five elements' mean surface energies within 21% of measurement; compounds' are untested."}, "notes": ["The surface stress is rough: in our test on one face of a metal, it went from 0.8 to 1.9 N/m with the mesh and the thickness.", "The cut leaves half of one plane on each side, and a face that ends in a whole plane can have very different values.", "The cut breaks 12.7 Y–Te (3.08 to 3.10 Å) and 3.2 Y–Sb (3.07 Å) bonds per nm², for the two new faces together.", "The slab is bare and stoichiometric. A learned potential (PET-OMat) chose its cut and starting positions, from which r²SCAN+rVV10 relaxed it. A reconstruction may have been missed, and no other thickness was tried.", "The values leave out spin–orbit coupling."], "structure": {"cell": {"a": 4.353, "b": 6.149, "c": 13.082}, "sites": [["Y", "2a", 0, 0, 0], ["Y", "4i", 0, 0, 0.3407], ["Sb", "2d", 0.5, 0, 0.5], ["Te", "4j", 0.5, 0, 0.1691]], "relaxed_in": "r²SCAN+rVV10", "starting_structure": "a calculated one from the Alexandria database", "slab": {"atoms": 36, "thickness_A": 16.7, "surface_cell": {"a": 7.55, "b": 8.71, "gamma": 106.8}}}, "values": {"surface_energy_J_per_m2": 1.01, "work_function_eV": 2.57, "tensile_surface_stress_averaged_over_directions_N_per_m": 0.3, "outer_atoms_move_out_from_slab_middle_A": {"Y": -0.5}}, "ground_state": {"method": "r²SCAN+rVV10", "program": "dft", "energy_above_hull_meV_per_atom": 5, "magnetic_order": "none"}, "notes_on_the_results": {"notes": ["Another cut of this face gives 0.95 J/m², as the mean of its two sides.", "Another cut of this face gives 0.93 J/m², as the mean of its two sides."]}, "run_times": {"this_property": ["The learned potential PET-OMat, first guess at the structure, which DFT may not use (6 atoms): 9 s on 4 vCPUs (AMD EPYC).", "The learned potential PET-OMat, screening and relaxations of candidate slabs, 3 runs (at most 112 atoms): from 34 s (1 face) to 2.0 min (14 faces) on 16 vCPUs (AMD EPYC), summing to 3.2 min.", "r²SCAN+rVV10 relaxation in a fixed cell, 2 runs (cell with vacuum): 44 s (12 atoms, 54 k-points, 4 steps) and 86 s (30 atoms, 27 k-points, 6 steps) on 4 vCPUs (Intel Xeon).", "r²SCAN+rVV10 relaxation in a fixed cell, 3 runs (cell with vacuum): from 50 s (18 atoms, 45 k-points, 6 steps) to 3.4 min (36 atoms, 25 k-points, 6 steps) on 16 vCPUs, summing to 6.8 min.", "r²SCAN+rVV10 single point, 4 runs: from 52 s (12 atoms, 117 k-points, cell with vacuum) to 2.1 min (30 atoms, 65 k-points, cell with vacuum) on 4 vCPUs, summing to 6.3 min.", "r²SCAN+rVV10 single point, 5 runs: from 30 s (6 atoms, 1,248 k-points) to 4.0 min (36 atoms, 56 k-points, cell with vacuum) on 16 vCPUs, summing to 8.2 min.", "Together these used 5.4 vCPU-hours.", "These runs were for 5 cuts of its faces together."]}}